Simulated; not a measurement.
{"material": "amorphous Si₆₇Ti₂₀Li₁₃ oxide", "nominal_atomic_percent": {"Li": 4.63, "O": 64.35, "Si": 23.89, "Ti": 7.13}, "how_its_cells_were_made": "The learned potential PET-MAD-S 1.6 cooled 6 melts of about 99 atoms (starting temperature 4100 to 4500 K) at 110 to 120 K/ps, with its pressure corrected to DFT's, to 45% of their starting temperature, and then to 300 K in a few ps. VASP, in r²SCAN+rVV10 without spin, then relaxed each glass's atoms and volume at 0 K. Springs kept the hot anions from pairing. So fast a quench leaves more disorder than a real glass has, and the composition may really crystallise or unmix.", "cell": "Number 2 of 6. One cell's values scatter about the glass's.", "atoms_in_the_cell": {"Li": 6, "O": 65, "Si": 24, "Ti": 7}, "structure": {"method": "A learned potential's quench, last relaxed in r²SCAN+rVV10 by our DFT code.", "cubic_cell_side_angstrom": 11.234, "positions_angstrom": {"Li": [[10.22, 8.88, 5.46], [7.54, 2.62, 0.72], [4.4, 6.92, 1.93], [9.53, 3.32, 3.41], [7.2, 3.06, 8.94], [1.08, 7.76, 6.98]], "O": [[3.35, 0.42, 9.95], [5.16, 5.49, 3.15], [4.5, 2.26, 1.21], [2.84, 4.33, 1.37], [2.31, 7.46, 2.29], [9.07, 0.8, 6.26], [8.55, 8.33, 1.42], [2.2, 8.77, 4.58], [6.43, 3.2, 2.63], [5.88, 7.91, 1.16], [4.74, 10.74, 0.97], [10.13, 4.75, 8.4], [8.45, 9.3, 6.3], [6.83, 6.93, 5.97], [1.14, 1.94, 5.58], [4.0, 3.08, 3.68], [3.78, 10.49, 5.81], [0.18, 4.42, 1.38], [4.56, 4.33, 6.0], [1.72, 0.33, 7.57], [2.79, 6.13, 4.49], [0.55, 2.71, 8.07], [11.08, 6.29, 6.51], [10.57, 0.04, 8.38], [7.54, 5.1, 4.06], [9.2, 2.32, 8.41], [10.25, 8.93, 10.71], [2.14, 9.77, 0.95], [7.08, 7.6, 3.48], [11.18, 8.58, 1.87], [6.39, 10.77, 5.56], [6.74, 9.96, 2.54], [7.28, 3.88, 10.54], [0.32, 9.39, 6.72], [4.2, 9.74, 3.32], [8.87, 7.01, 7.96], [3.06, 2.54, 7.38], [10.45, 4.49, 4.51], [8.39, 0.8, 3.62], [7.02, 6.59, 10.29], [9.24, 6.91, 4.88], [5.38, 0.84, 3.17], [8.02, 0.01, 8.51], [1.28, 7.61, 11.05], [10.6, 3.22, 10.45], [7.09, 5.47, 1.41], [1.13, 9.53, 9.21], [2.21, 0.21, 3.9], [10.99, 0.93, 3.42], [0.38, 6.97, 4.13], [4.32, 8.78, 10.26], [9.58, 9.98, 4.1], [6.96, 9.73, 10.72], [4.92, 1.67, 5.8], [9.73, 10.72, 1.52], [9.14, 3.14, 1.52], [0.08, 7.16, 8.85], [1.84, 2.31, 0.63], [6.05, 1.07, 10.11], [5.51, 2.86, 8.05], [1.43, 2.81, 3.19], [6.43, 8.8, 8.47], [3.82, 3.17, 10.15], [5.15, 0.09, 7.91], [9.3, 5.4, 0.03]], "Si": [[10.59, 5.97, 4.94], [7.09, 8.43, 2.11], [3.31, 3.02, 0.42], [0.32, 8.32, 9.95], [9.89, 9.16, 1.06], [10.04, 4.02, 0.55], [7.66, 5.31, 11.09], [6.62, 4.81, 2.76], [9.71, 0.01, 3.07], [4.54, 2.91, 6.77], [5.08, 0.11, 6.28], [1.15, 1.45, 4.03], [0.62, 10.4, 7.89], [5.05, 2.33, 2.71], [1.58, 1.87, 7.14], [1.43, 3.49, 1.72], [7.67, 6.64, 4.62], [10.28, 6.27, 7.95], [1.43, 8.37, 1.24], [10.48, 3.25, 8.86], [9.26, 0.79, 7.85], [3.06, 10.15, 4.4], [1.91, 7.34, 3.88], [5.27, 10.62, 2.47]], "Ti": [[8.18, 10.9, 5.14], [7.58, 8.07, 7.22], [4.58, 1.67, 9.32], [3.5, 10.22, 11.02], [6.53, 10.69, 9.2], [3.98, 4.76, 4.35], [6.09, 8.18, 10.46]]}}, "density": {"method": "The volume that VASP's r²SCAN+rVV10 gave after the learned potential's quench.", "known_error": "It was 4% from the measured density (root mean square) in 45 oxide glasses and dense films.", "g_per_cm3": 2.45}, "thermal_conductivity": {"method": "Calculated by the harmonic theory of Allen and Feldman, in r²SCAN+rVV10 without spin, by our plane-wave PAW DFT code. That relaxed the cell's atoms again at its volume, to 0.003 eV/Å, and found its force constants by perturbation theory, at 500 eV and Γ. They were interpolated to 4×4×4 wavevectors, with the long-ranged forces of the Born charges. A mode's diffusivity sums its couplings to the others by the heat flux, and we gave that sum's delta function a Gaussian's standard deviation of 1.4 meV, which is four spacings of the lower half of the modes. The modes have Bose–Einstein statistics, and the structure is frozen at every temperature. Anharmonicity, the long free paths of sound waves, any electrons' heat and a film's interfaces are left out.", "known_error": "It usually reads low, and it failed its check on films. For about 55 bulk oxide glasses at room temperature, it gave a median 0.8 of the measured value, and 0.65 to 1.1 for eight in ten. About a quarter of those were measured as diffusivities, which we multiplied by our own heat capacities. For 19 oxide and nitride films the median was 0.8 too, but that range was 0.5 to 1.6, and it predicted the changes between one laboratory's films no better than assuming none. In–Zn and In–Ga–Zn oxides read 0.45 to 0.75, and no oxide of Hf or Zr could be checked. Other temperatures are nearly unchecked, and the cold values can be much lower still, as Si₃N₄'s was at 100 K.", "at_300_k_w_per_m_k": 0.859, "along_x_y_and_z_at_300_k_w_per_m_k": [0.851, 0.796, 0.93], "by_temperature_w_per_m_k": {"100 K": 0.439, "150 K": 0.603, "200 K": 0.716, "250 K": 0.798, "300 K": 0.859, "400 K": 0.943, "500 K": 0.995, "600 K": 1.03}}, "dielectric_response": {"method": "Perturbation theory in r²SCAN+rVV10 by our DFT code, on a shifted 2×2×2 mesh, with the ions' part from the harmonic modes at Γ. One soft mode can dominate that part in a cell.", "known_error": "These weren't themselves checked against measurements. In 356 oxide cells both constants were a median 2% above those of a method in VASP, whose static constant erred by about 25% against measured oxides. That one was 1.6 to 1.8 times too high for five of nine films with much La or Zr, and only 0.4 to 0.6 of the four highest measured constants, those of Nb₂O₅, SrTa₂O₆, LaLuO₃ and a bismuth borate.", "electronic_dielectric_constant": 2.57, "static_dielectric_constant": 6.21, "mean_born_charges_e": {"Li": 1.09, "O": -1.75, "Si": 3.33, "Ti": 3.95}}, "run_times": ["r²SCAN+rVV10 relaxation, perturbation theory with a field and Allen–Feldman sums in our DFT code (102 atoms): 555 s on 16 vCPUs (AMD EPYC)."]}